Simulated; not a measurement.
{"formula": "CaTiGeO5", "space_group": "C2/c", "property": "surface energy and band edges", "of": {"face": "(1 1 0)", "termination": "O, with CaGeO at 1.58 Å beneath it as cut"}, "method": {"name": "r²SCAN on a slab, with HSE06 for the band edges that are marked so", "program": "dft", "known_error": "In our tests on ten faces, ionisation energies were on average 0.4 eV off in HSE06 and 0.8 in r²SCAN, and up to 1.1 and 1.7 too low (MgO), and seven faces' affinities 0.3 and 0.4 eV off on average, and up to 0.9 and 1.2; the surface energy is untested."}, "notes": ["The band edges are the crystal's own, and leave out the face's states in the gap.", "The cut isn't flat, but goes round some atoms.", "The cut breaks 15.6 Ca–O (2.43 to 2.47 Å) and 5.2 Ti–O (1.98 Å) bonds per nm², for the two new faces together.", "The slab is bare and stoichiometric. A learned potential (PET-OMat) chose its cut and starting positions, from which r²SCAN relaxed it, with its middle held. A reconstruction may have been missed.", "The remaining notes are on the crystal's structure and ground state.", "In a wide-gap oxide of Ti, V, Nb, Ta, Mo or W, the gap in r²SCAN is typically 0 to 15% below the measured edge of absorption, by our tests."], "structure": {"cell": {"a": 6.67, "b": 8.881, "c": 7.133, "beta": 113.68}, "sites": [["Ca", "4e", 0, 0.3256, 0.25], ["Ti", "4a", 0, 0, 0], ["Ge", "4e", 0, 0.6815, 0.25], ["O", "4e", 0, 0.0669, 0.25], ["O", "8f", 0.1055, 0.2088, 0.6065], ["O", "8f", 0.1902, 0.4424, 0.921]], "relaxed_in": "r²SCAN", "starting_structure": "a calculated one from the Materials Project", "slab": {"atoms": 64, "thickness_A": 20.1, "surface_cell": {"a": 5.55, "b": 7.13, "gamma": 104.0}}}, "values": {"surface_energy_J_per_m2": 1.1, "ionisation_energy_eV": 7.87, "electron_affinity_eV": 4.6, "ionisation_energy_hse06_eV": 8.7, "electron_affinity_hse06_eV": 4.22, "gap_at_face_eV": 2.57, "filled_surface_states_above_valence_top_eV": 0.71, "tensile_surface_stress_averaged_over_directions_N_per_m": 1.7, "outer_atoms_move_out_from_slab_middle_A": {"O": -0.39}}, "ground_state": {"method": "r²SCAN", "program": "dft", "energy_above_hull_meV_per_atom": 0, "magnetic_order": "none"}, "run_times": {"this_property": ["The learned potential PET-OMat, first guess at the structure, which DFT may not use (16 atoms): 13 s on 4 vCPUs (AMD EPYC).", "The learned potential PET-OMat, screening and relaxations of candidate slabs, 3 runs (at most 128 atoms): from 3.0 min (1 face) to 17 min (14 faces) on 16 vCPUs (AMD EPYC), summing to 24 min.", "r²SCAN relaxation in a fixed cell, 6 runs (cell with vacuum): from 22 s (48 atoms, 9 k-points, 6 steps) to 93 s (80 atoms, 9 k-points, 9 steps) on 16 vCPUs (AMD EPYC), summing to 4.7 min.", "r²SCAN single point, 9 runs (cell with vacuum): from 8 s (48 atoms, 6 k-points) to 62 s (80 atoms, 12 k-points) on 16 vCPUs (AMD EPYC), summing to 4.0 min.", "r²SCAN single point, 3 runs (16 atoms): from 12 s to 14 s (both of those: 60 k-points) on 4 vCPUs (AMD EPYC), summing to 39 s.", "r²SCAN single point with band energies, 3 runs (cell with vacuum): from 80 s (96 atoms, 9 k-points, bands at 16 k-points) to 2.3 min (80 atoms, 12 k-points, bands at 29 k-points) on 16 vCPUs (AMD EPYC), summing to 5.0 min.", "r²SCAN single point with band energies, 2 runs (16 atoms, bands at 1 k-point): 8 s (30 k-points) and 8 s (45 k-points) on 4 vCPUs (AMD EPYC).", "HSE06 single point with band energies (16 atoms, 30 k-points, bands at 2 k-points): 22 s on 16 vCPUs (AMD EPYC).", "HSE06 single point, 2 runs (cell with vacuum): 16 min (48 atoms, 6 k-points) and 85 min (64 atoms, 4 k-points) on 16 vCPUs (AMD EPYC).", "Together these used 37 vCPU-hours.", "These runs were for 3 cuts of its faces together."]}}